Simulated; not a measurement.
{"title": "The resistivity that dilute Re adds to Mo", "method": "Plane-wave PAW DFT in our DFT code, at 570 eV with a Fermi–Dirac smearing of 0.1 eV. In a small cell of 64 sites, r²SCAN relaxed each defect from one or more shaken starts with no symmetry, and the lowest end was searched for lower electronic and magnetic states in each functional but LAK, which is run without spin, and only where r²SCAN finds no moment. A moment that gains under 0.01 eV is dropped. That form, and up to two within 0.2 eV of it, were then relaxed with their symmetry held in a large cell of 216 sites at the crystal's own lattice, which chose between them. The resistivity is that of a lone defect in the infinite metal, to all orders in the large cell's self-consistent potential (on 4×4×4 k-points), and is averaged over its equivalent sites and orientations. One at.% is one defect for each 100 of the crystal's atoms. PBEsol, RPBE and LAK take the same structure, scaled to their own volume of the crystal. It's the cold, dilute limit, with no phonons, clusters or Kondo effect, and with no spin–orbit coupling unless that is named.", "our tests": "In our r²SCAN tests on about ten symmetric defects in six good metals, a denser mesh or a smearing of 0.04 eV changed the resistivity by at most 2%, and a cell of half the size by at most 4% (or 5% for one very weak scatterer). On 28 impurities' places, about twice as many fresh starts of the same kinds found nothing lower by more than about 0.01 eV, but other kinds of start often did. The functionals' spread is no bound on the error. Where H, B, C, N, O, F, P, S, Cl or Ar stands for a host atom, it was also searched from farther off that site. That found a lower form or pair at about one site in five, as their records say. Other guests had that search only in a few roomy hosts. About 600 of the searched sites also had a wider search in VASP, which led to a still lower form or pair at about 4% of them, so some of the rest probably have one too.", "lab check": "This method passed its lab check on elemental metals. The main method differed from the measured residual resistivities of 67 solutes and vacancies, in 12 elemental metals, by 30% on average, where our limit for passing is 35%. The 6 vacancies were off by a factor of 1.6 on average (5 too high), and the 12 solutes in cobalt by a factor of 1.6 on average (11 too low). The worst was a magnetic solute, too low by a factor of 4.9 in r²SCAN, but within a quarter in three other functionals. The main method differed from 6 less certain values, among them Ru's only two, by a factor of 2.3 on average. We found no measurement for Rh, Ir or a compound.", "host": {"formula": "Mo", "structure": "bcc", "space group": "Im-3m (229)", "a, b and c in r²SCAN, Å": [3.151, 3.151, 3.151]}, "defects": [{"defect": "Re on the Mo site", "the added resistivity in the dilute limit, in µΩ·cm per at.%, as a mean over directions": {"r²SCAN": 0.199, "PBEsol": 0.182, "RPBE": 0.188, "LAK": 0.217}, "the methods' range, as % of their mean": 18, "that resistivity from the small cell, in r²SCAN": {"relaxed": 0.198, "with the host's atoms left on their sites": 0.189, "relaxed, with spin–orbit coupling": 0.252}, "the relaxed defect, in r²SCAN": {"nearest atoms' distances from it, Å (and those of their sites in the perfect crystal)": ["8 Mo at 2.73 (2.73)", "6 Mo at 3.14 (3.15)"], "largest move of a host atom, Å": 0.01, "swelling of the crystal at a fixed number of sites, Å³, from the stress": -0.9, "Bader charge, e": -0.83}, "search": {"starts": 1}, "doubts": ["Some of these results are doubtful; see the notes after them."], "notes_on_the_results": {"doubts": ["Spin–orbit coupling, which these values lack, raises the small cell's by 27%."]}}], "series": ["The resistivity of Re in place of an atom in conductors for wiring", "The resistivity of foreign atoms on the Mo site of Mo"], "structures, in r²SCAN": {"crystal": {"primitive vectors, Å": [[-1.5755, 1.5755, 1.5755], [1.5755, -1.5755, 1.5755], [1.5755, 1.5755, -1.5755]], "atoms, Å": ["Mo 0 0 0"], "supercell, in primitive vectors": [[6, 0, 0], [0, 6, 0], [0, 0, 6]]}, "Re on the Mo site": {"place in the crystal, Å": [0.0, 0.0, 0.0], "nearest atoms, from there": ["Re 0 0 0", "Mo 1.573 1.573 -1.573", "Mo -1.573 -1.573 1.573", "Mo 1.573 -1.573 1.573", "Mo -1.573 1.573 -1.573", "Mo -1.573 1.573 1.573", "Mo 1.573 1.573 1.573", "Mo 1.573 -1.573 -1.573", "Mo -1.573 -1.573 -1.573", "Mo 3.142 0 0", "Mo -3.142 0 0", "Mo 0 3.142 0", "Mo 0 0 3.142", "Mo 0 -3.142 0", "Mo 0 0 -3.142", "Mo 0 -3.15 3.15", "Mo 0 3.15 -3.15", "Mo -3.15 0 3.15", "Mo 3.15 3.15 0", "Mo 3.15 0 3.15", "Mo -3.15 3.15 0", "Mo 0 3.15 3.15", "Mo 0 -3.15 -3.15", "Mo 3.15 0 -3.15", "Mo 3.15 -3.15 0", "Mo -3.15 0 -3.15", "Mo -3.15 -3.15 0"]}}, "run_times": ["r²SCAN relaxation of the perfect crystal in our DFT code (1 atoms): 5 s on 8 vCPUs (AMD EPYC).", "r²SCAN relaxations from several starts, without symmetry, in our DFT code (64 atoms): 565 s on 16 vCPUs (AMD EPYC).", "r²SCAN search for lower electronic states in our DFT code (64 atoms): 609 s on 16 vCPUs (AMD EPYC).", "PBEsol stresses of the perfect crystal, for its volume, in our DFT code (1 atoms): 10 s on 8 vCPUs (AMD EPYC).", "PBEsol search for lower electronic states in our DFT code (64 atoms): 271 s on 16 vCPUs (AMD EPYC).", "RPBE stresses of the perfect crystal, for its volume, in our DFT code (1 atoms): 6 s on 8 vCPUs (AMD EPYC).", "RPBE search for lower electronic states in our DFT code (64 atoms): 299 s on 16 vCPUs (AMD EPYC).", "r²SCAN relaxation in our DFT code (216 atoms): 140 s on 16 vCPUs (AMD EPYC).", "r²SCAN residual resistivity in our DFT code, 3 runs (64 to 216 atoms): 37 to 396 s each on 16 vCPUs (AMD EPYC).", "PBEsol residual resistivity in our DFT code (216 atoms): 261 s on 16 vCPUs (AMD EPYC).", "RPBE residual resistivity in our DFT code, in which at least one calculation stopped for want of memory: 322 s on 16 vCPUs (AMD EPYC).", "RPBE residual resistivity in our DFT code (216 atoms): 29 s on one H200.", "LAK stresses of the perfect crystal, for its volume, in our DFT code (1 atoms): 7 s on 8 vCPUs (AMD EPYC).", "LAK residual resistivity in our DFT code (216 atoms): 315 s on 16 vCPUs (AMD EPYC).", "r²SCAN+SOC residual resistivity in our DFT code (64 atoms): 264 s on 16 vCPUs (AMD EPYC).", "r²SCAN single point on the perfect supercell in our DFT code, 2 runs (64 to 216 atoms): 11 to 58 s each on 16 vCPUs (AMD EPYC).", "PBEsol single point on the perfect supercell in our DFT code (216 atoms): 51 s on 16 vCPUs (AMD EPYC).", "RPBE single point on the perfect supercell in our DFT code (216 atoms): 58 s on 16 vCPUs (AMD EPYC).", "r²SCAN stresses of the perfect crystal, for its volume, in our DFT code (1 atoms): 6 s on 8 vCPUs (AMD EPYC)."]}